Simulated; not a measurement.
{"formula": "RbCrH2F6", "space_group": "C2/c", "property": "magnetic ground state among collinear orders", "method": {"name": "r²SCAN+U+rVV10 (U = 1 eV on Cr)", "program": "dft", "known_error": "On oxides and halides with a U in our tests, it told rightly whether a magnet has a net moment or is an antiferromagnet in 158 of 184, missed measured ordered moments by 0.3 μB on average, and gave an order to 10 of 11 that really have none. Its competing phases and elements may have used any of our builds. Put on one zero, their energies agreed within 0.13 meV per atom in nine of ten, but about one magnetic run in fifty ended in another state."}, "notes": ["The moments are spins alone, and a site's is that within a sphere whose radius is about 0.4 of its atom's shortest bond.", "In our tests on five chlorides and bromides, the gap in r²SCAN with a U was up to 1.5 eV too narrow. We have tested no fluoride, whose gap may be several eV too narrow."], "caution": "Some of these results are doubtful; see the notes after them.", "structure": {"cell": {"a": 9.742, "b": 10.057, "c": 5.439, "beta": 101.01}, "sites": [["Rb", "4e", 0, 0.1531, 0.25], ["Cr", "4e", 0, 0.5681, 0.25], ["H", "8f", 0.1482, 0.1738, 0.8091], ["F", "8f", 0.0991, 0.4306, 0.4709], ["F", "8f", 0.1206, 0.3018, 0.9161], ["F", "8f", 0.1477, 0.0875, 0.7296]], "relaxed_in": "r²SCAN+U+rVV10 (U = 1 eV on Cr)", "starting_structure": "a calculated one from the Alexandria database"}, "values": {"magnetic_order": "ferromagnetic", "kind_of_order_is_decided_in_this_method": false, "net_moment_μB_per_formula_unit": 3.0, "magnetisation_T": 0.27, "site_moments_μB": {"Cr": 2.38}, "list_of_orders": [{"order": "parallel spins", "energy_meV_per_magnetic_atom": 0}, {"order": "spins opposed in none of the Cr–Cr pairs at 3.05 Å and half at 6.28 Å", "energy_meV_per_magnetic_atom": 0.0}, {"order": "spins opposed in none of the Cr–Cr pairs at 3.05 Å and all at 6.28 Å", "energy_meV_per_magnetic_atom": 0.0}, {"order": "spins opposed in 1/4 of the Cr–Cr pairs at 3.05 Å and half at 6.28 Å", "energy_meV_per_magnetic_atom": 1.5}, {"order": "spins opposed in all of the Cr–Cr pairs at 3.05 Å and none at 6.28 Å", "energy_meV_per_magnetic_atom": 5.9}]}, "ground_state": {"method": "r²SCAN+U+rVV10", "program": "dft", "energy_above_hull_meV_per_atom": 45}, "notes_on_the_results": {"notes": ["By their coarse meshes of k-points, the list's energies can be several meV off.", "The magnetic order is undecided, since the lowest states are too close to rank with confidence. One of them has opposed spins and no net moment, and the values are for another.", "This is the lowest state found from 17 collinear starts. The list's distances and energies, per Cr, are from rougher runs with fewer k-points, on the structure relaxed from parallel spins. With the full k-points, and relaxed only where that promised a gain, the best other state lies within 0.1 meV per Cr of it. In the rougher runs, an opposed order at +3.0 meV per Cr has a gap in r²SCAN+U+rVV10 that is 0.19 eV wider than parallel spins'. The list leaves out further states, from +3.0 up."]}}